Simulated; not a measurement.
{"fragment": "NH2CH2CH2NH", "formula": "C2H7N2", "face": "NiAl(110)", "about": "Part of a network of reactions for the thermal atomic layer deposition of NiAl on itself. The slab was cut from the crystal at rev-vdW-DF2's lattice (a = 2.881 Å), and is 6.2 Å thick, with its lowest 50% of atoms held and Al and Ni outermost. In rev-vdW-DF2 it had the lowest surface energy of 8 endings of 5 low-index faces that aren't polar, each in its smallest cell, at chemical potentials midway between those of the film's equilibria with its two neighbouring solids. In rev-vdW-DF2's tests of this slab with Cl, CO and an adatom, a finer k-mesh than the energies' moved an energy of adsorption by up to 0.02 eV (1.2%), a wider cell (where the site was the same) by 0.01 eV (1.1%), and more held layers by 0.04 eV (2.9%), where the percentages are of those energies' mean size.", "method": "Plane-wave PAW DFT. rev-vdW-DF2 made the structures and vibrations, from starts that learned potentials proposed, and r²SCAN+rVV10, optB88-vdW and RPBE are single points on those structures. optB88-vdW is close kin to rev-vdW-DF2, so their agreement shows little, and RPBE has no dispersion, so it binds large fragments too weakly. A star marks what is adsorbed. Each fragment is alone in its cell on a clean face, where a film that grows is crowded and rough. Energies are electronic, with no zero-point energy unless they say so. The slab is Al32Ni32, with its lowest 32 atoms held, in a cell of 0.94 nm² by 22.5 Å, with a dipole correction. Its k-mesh is 2×2 shifted for structures and 3×3 for energies, which are extrapolated from a Gaussian smearing of 0.2 eV. Each energy had a search for lower electronic states. rev-vdW-DF2's also tested for a magnet, and the other methods have spin only where it found one. Free molecules and solids were relaxed in rev-vdW-DF2 too, in cells and meshes of their own, and each method has one cutoff for them and the slab. Atoms count as bonded within 1.22 times the sum of their covalent radii plus 0.1 Å, and hollows of different stacking aren't told apart. Wavenumbers are with the slab held still, so by the reduced mass the stretch of a bond to one of its atoms is too low, by up to about half where that atom is much the lighter.", "search": "The learned potential PET-MAD relaxed 112 starts, which were made by docking it at random sites. It then tried 64 changes to the lowest. Another learned potential relaxed 144 more starts. DFT relaxed 5 of the proposed structures.", "known_errors": ["Against 9 binding energies of H, O and small molecules on Ru, Rh and Ir, derived from measurements, the mean absolute error was 0.33 eV (29% of the mean size) in rev-vdW-DF2, 0.49 (43%) in r²SCAN+rVV10, 0.33 (29%) in optB88-vdW and 0.29 (25%) in RPBE. In rev-vdW-DF2, all of them were too strong. RPBE's error is mostly that of NH₃ and two alkanes, which it binds too weakly or not at all. In rev-vdW-DF2, 7 differences between them of over 0.2 eV (0.61 on average) were 25% off, and 100% had the right sign. So rev-vdW-DF2 missed our pass mark (0.2 eV and 25%, with differences under 50% off and 85% right in sign). Trends between faces are barely tested. No measured case had a halogen, a precursor or a large ligand, or was on Mo or a compound.", "A random 75 early fragments were searched again, about three times as hard and from another seed. In rev-vdW-DF2 that found a state over 0.1 eV lower (3% of a mean formation energy) in 6 of them, by at most 0.8 eV. The larger ones among them had had about 50 to 65 starts on PET-MAD, where later ones have 112."], "first_starts_that_became_something_else_on_PET-MAD": {"NH2CH2CHNH* + H*": 1}, "formation_energy_eV": {"reaction": "2 NH3(g) + 2 CH4(g) → NH2CH2CH2NH* + 3.5 H2(g)", "rev-vdW-DF2": 1.12, "r²SCAN+rVV10": 1.23, "optB88-vdW": 1.05, "RPBE": 2.69, "range": "1.64 eV, 108% of their mean size (0.18 eV without RPBE)", "signs": "agree"}, "in_rev-vdW-DF2": {"bonded": "N to 1 Al and 1 Ni; N to 1 Al", "bonds_to_the_slab_Å": {"N1–Al(s)": [1.94], "N1–Ni(s)": [2.08], "N9–Al(s)": [2.1]}, "own_bonds_Å": {"N1–C3": 1.47, "C3–C6": 1.53, "C6–N9": 1.49}, "bader_charge_e": -0.75, "bader_charges_e": {"N1": -1.31, "C3": 0.33, "C6": 0.3, "N9": -1.17}, "work_function_eV": {"clean": 4.89, "with_it": 3.48}, "d_band_centre_of_the_bonded_atoms_when_clean_eV": -1.53, "largest_move_of_a_slab_atom_Å": 0.19, "wavenumbers_cm-1": "91 115 145 220 245 286 349 418 512 599 714 824 886 953 1012 1032 1091 1125 1244 1286 1328 1356 1364 1410 1431 1559 2856 2925 2941 2987 3281 3328 3350", "poses_and_their_eV_above_it_on_the_structures_mesh": [["N to 1 Al and 1 Ni; N to 1 Al", 0.0], ["N to 1 Al and 1 Ni; N to 1 Al", 0.04], ["N to 1 Al and 1 Ni; N to 1 Al", 0.06], ["N to 1 Al (×2)", 0.27], ["N to 1 Al and 1 Ni; N to 1 Ni", 0.39]], "structure_Å": "N1 0.00 0.00 1.55; H2 0.84 0.36 2.02; C3 -1.01 -0.26 2.59; H4 -1.73 -1.00 2.20; H5 -0.52 -0.71 3.47; C6 -1.77 0.99 3.05; H7 -2.08 0.89 4.10; H8 -1.12 1.88 2.96; N9 -2.97 1.23 2.20; H10 -3.36 2.17 2.37; H11 -3.72 0.57 2.44; Al(s) 0.44 -1.21 0.10; Ni(s) -0.39 1.22 -0.08; Al(s) -2.90 1.19 0.10"}, "run_times": ["a search for a fragment's poses with the learned potential PET-MAD (75 atoms): 333 s on 16 vCPUs (AMD EPYC).", "relaxations with a learned potential, and not DFT (75 atoms): 20 s on one shared H100.", "rev-vdW-DF2 relaxation of a slab, 6 runs (64 to 75 atoms): 23 to 252 s each on 16 vCPUs (AMD EPYC, Intel Xeon).", "rev-vdW-DF2 single point on a slab, with a search for lower electronic states, 3 runs (64 to 75 atoms): 11 to 167 s each on 16 vCPUs (AMD EPYC).", "r²SCAN+rVV10 single point on a slab, with a search for lower electronic states, 2 runs (64 to 75 atoms): 71 to 256 s each on 16 vCPUs (AMD EPYC, Intel Xeon).", "optB88-vdW single point on a slab, with a search for lower electronic states, 2 runs (64 to 75 atoms): 18 to 96 s each on 16 vCPUs (AMD EPYC, Intel Xeon).", "RPBE single point on a slab, with a search for lower electronic states, 2 runs (64 to 75 atoms): 17 to 37 s each on 16 vCPUs (AMD EPYC, Intel Xeon).", "rev-vdW-DF2 force constants of an adsorbate by finite differences in the DFT code, 2 runs (75 atoms): 254 to 407 s each on 16 vCPUs (AMD EPYC)."]}